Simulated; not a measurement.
{"guest": "S", "face": "ZrSi₂(021)", "about": "S in place of Zr, from the face inwards. That bears on whether it gathers at the face of a growing film of ZrSi2, or is buried in it. The face was cut from the crystal with a = 3.70, b = 14.79, c = 3.67 Å, with Si outermost.", "method": "Plane-wave PAW DFT in VASP 6.6.1, with its usual datasets at 450 eV. rev-vdW-DF2 made the structures, from the proposals of the learned potential PET-MAD. RPBE, BEEF-vdW and r²SCAN+rVV10 are single points on those, with all lengths scaled to each one's own lattice. The face is an ideal one, in a small cell with no other defect, and energies are electronic unless they say otherwise. The slab is Zr16Si32, 12.2 Å thick with its lowest 16 atoms held, in a cell of 0.61 nm² by 25.7 Å. Its k-mesh is 3×3 for structures and 4×5 shifted for energies, which are extrapolated from a Gaussian smearing of 0.2 eV, and have a dipole correction. The slab's runs have no spin, and each state was tested for a magnet from one start in rev-vdW-DF2. Against rev-vdW-DF2's, lengths are +0.7% in RPBE, +0.0% in BEEF-vdW, -0.2% in r²SCAN+rVV10. The guest is counted from H2S less H2, in the gas, and the atom that it replaces from solid Zr, which needn't be in equilibrium with this compound.", "search": "One Zr atom was replaced in each of 3 of its planes. At each site, PET-MAD relaxed 32 starts up to 1.5 Å off the site, and DFT the lowest one or two that stayed within 2.4 Å of it and left the other atoms on theirs. Any structure in which whole planes of the film had slid was set aside, even if lower, since these values are for the unfaulted film. The guest may be lower between the atoms, on top of the face, or where a neighbour has filled the site, none of which is sought here, and nor is any barrier.", "known_errors": ["Our check against measurements, mostly quoted ones, had only lone atoms in pure metals, with no halogen and only two on a lattice site. It added the interstitials' zero-point energies. For the deepest H's energy against the enthalpy of solution in the bulk, in 14 cases (H), rev-vdW-DF2 was off by a mean 0.11 eV (24% of their mean size), and by 21% in the changes between them, which met our mark. The first figure is 42% in RPBE, 52% in BEEF-vdW and 23% in r²SCAN+rVV10. For the face's state against the deepest, beside the enthalpy of segregation, in 15 cases (C, S, Si and H), rev-vdW-DF2 was off by a mean 0.29 eV (23% of their mean size), and by 56% in the changes between them, which missed our mark. The first figure is 25% in RPBE, 25% in BEEF-vdW and 30% in r²SCAN+rVV10. Those on a lattice site were off by 0.70 eV (50%) and 0.75 eV (79%), against measurements that we had marked beforehand as weak.", "In random samples, the differences between a case's states and tops moved by a mean 0.01 eV (1% of their mean size) and at most 0.10 eV, in 174 cases, with two more k-points each way in rev-vdW-DF2. Lone atoms' formation energies then moved by a mean 0.01 eV (1% of their mean size) and at most 0.14 eV, in 171 cases. The Bader charges' grid wasn't tested.", "Our DFT code, a second code with its own datasets, differed on the energies between states and tops by a mean 0.02 eV (1% of their mean size) and at most 0.14 eV, in 122 cases, and in r²SCAN+rVV10 by a mean 0.02 eV (1% of their mean size) and at most 0.15 eV, in 122 cases. It didn't repeat the formation energies.", "On lattice sites, a larger slab moved those differences in rev-vdW-DF2 by a mean 0.11 eV (13% of their mean size) and at most 0.53 eV, in 18 cases, and the formation energies by a mean 0.09 eV (5% of their mean size) and at most 0.59 eV, in 20 cases.", "Between the atoms, a larger slab moved those differences in rev-vdW-DF2 by a mean 0.08 eV (4% of their mean size) and at most 0.37 eV, in 9 cases, and the formation energies by a mean 0.05 eV (4% of their mean size) and at most 0.20 eV, in 9 cases.", "With three times the starts, on the same potential, 1 of 119 states and 1 of 15 tops were new or over 0.05 eV lower."], "sites": [{"site_under_the_outermost_atoms_Å": 1.1, "the_guest_lies": "beside or over the vacancy, rather than in it", "formation_energy_eV": {"rev-vdW-DF2": 2.35, "RPBE": 2.78, "BEEF-vdW": 2.52, "r²SCAN+rVV10": 2.76, "range": "0.43 eV, 17% of their mean size", "signs": "agree"}, "energy_over_that_at_4.6_Å_eV": {"rev-vdW-DF2": -1.5, "RPBE": -1.59, "BEEF-vdW": -1.67, "r²SCAN+rVV10": -1.61, "range": "0.17 eV, 11% of their mean size", "signs": "agree"}, "in_rev-vdW-DF2": {"move_off_the_site_Å": 2.28, "height_over_the_clean_face's_outermost_atoms_Å": 0.63, "nearest_neighbours_Å": {"Si": [2.2, 2.5], "Zr": [2.73]}, "bader_charge_e": -1.02, "largest_move_of_a_film_atom_Å": 0.51, "it_and_its_neighbours_Å": "S 0.00 0.00 0.63; Si 2.05 0.47 -0.02; Si -1.52 -1.55 -0.60; Zr -0.08 2.22 -0.96"}}, {"site_under_the_outermost_atoms_Å": 4.3, "the_guest_lies": "beside or over the vacancy, rather than in it", "formation_energy_eV": {"rev-vdW-DF2": 4.18, "RPBE": 4.71, "BEEF-vdW": 4.53, "r²SCAN+rVV10": 4.71, "range": "0.53 eV, 12% of their mean size", "signs": "agree"}, "energy_over_that_at_4.6_Å_eV": {"rev-vdW-DF2": 0.34, "RPBE": 0.35, "BEEF-vdW": 0.34, "r²SCAN+rVV10": 0.34, "range": "0.01 eV, 3% of their mean size", "signs": "agree"}, "in_rev-vdW-DF2": {"move_off_the_site_Å": 1.07, "height_over_the_clean_face's_outermost_atoms_Å": -3.57, "nearest_neighbours_Å": {"Si": [2.22, 2.36, 2.38], "Zr": [2.62]}, "bader_charge_e": -1.2, "largest_move_of_a_film_atom_Å": 0.24, "it_and_its_neighbours_Å": "S 0.00 0.00 -3.57; Si -2.17 -0.47 -3.58; Si 1.21 -1.62 -2.34; Si 0.40 2.00 -2.35; Zr -0.79 -0.16 -1.07"}}, {"site_under_the_outermost_atoms_Å": 4.6, "the_guest_lies": "beside or over the vacancy, rather than in it", "formation_energy_eV": {"rev-vdW-DF2": 3.85, "RPBE": 4.37, "BEEF-vdW": 4.18, "r²SCAN+rVV10": 4.36, "range": "0.52 eV, 12% of their mean size", "signs": "agree"}, "in_rev-vdW-DF2": {"move_off_the_site_Å": 1.01, "height_over_the_clean_face's_outermost_atoms_Å": -3.92, "nearest_neighbours_Å": {"Si": [2.34, 2.36, 2.39, 2.5]}, "bader_charge_e": -1.16, "largest_move_of_a_film_atom_Å": 0.38, "it_and_its_neighbours_Å": "S 0.00 0.00 -3.92; Si 0.76 2.19 -3.58; Si 1.61 -1.70 -3.61; Si 0.29 0.04 -1.55; Si 1.99 0.41 -5.39"}}], "doubts": ["Some of these results are doubtful; see the notes after them."], "notes_on_the_results": {"doubts": ["The state at 1.1 Å isn't the lowest that was found. A structure with the guest over 2.4 Å from the site lies 0.23 eV lower, in rev-vdW-DF2 on the structures' mesh, and such structures weren't sought for themselves."]}, "run_times": ["rev-vdW-DF2 single points on a crystal at several volumes in VASP, 2 runs (2 to 6 atoms): 289 to 877 s each on 16 vCPUs (AMD EPYC, Intel Xeon).", "RPBE single points on a crystal at several volumes in VASP, 2 runs (2 to 6 atoms): 52 to 248 s each on 16 vCPUs (Intel Xeon).", "BEEF-vdW single points on a crystal at several volumes in VASP, 2 runs (2 to 6 atoms): 356 to 932 s each on 16 vCPUs (Intel Xeon).", "r²SCAN+rVV10 single points on a crystal at several volumes in VASP, 2 runs (2 to 6 atoms): 272 to 2,069 s each on 16 vCPUs (AMD EPYC).", "a search with the learned potential PET-MAD, 4 runs (48 atoms): 36 to 73 s each on 16 vCPUs (AMD EPYC, Intel Xeon).", "rev-vdW-DF2 relaxation of a slab in VASP, with the learned potential PET-MAD choosing the steps, 9 runs (48 atoms): 374 to 949 s each on 16 vCPUs (AMD EPYC, Intel Xeon).", "rev-vdW-DF2 single point on a slab in VASP, with Bader's charges by critic2, 5 runs (48 atoms): 415 to 592 s each on 16 vCPUs (AMD EPYC, Intel Xeon).", "RPBE, BEEF-vdW and r²SCAN+rVV10 single points on a slab in VASP, 4 runs (48 atoms): 1,363 to 3,389 s each on 16 vCPUs (AMD EPYC, Intel Xeon).", "rev-vdW-DF2 test for spin in VASP, 4 runs (48 atoms): 939 to 2,861 s each on 16 vCPUs (AMD EPYC, Intel Xeon).", "rev-vdW-DF2 relaxation of a molecule, and its single points in four functionals, in VASP, 2 runs (2 to 3 atoms): 132 to 206 s each on 16 vCPUs (AMD EPYC)."]}